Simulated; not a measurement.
{"fragment": "CH3", "formula": "CH3", "covered_by": "Al*, 10 in the cell, or 9.8 a nm²", "face": "IrAl(110)", "about": "Part of a network of reactions for the thermal atomic layer deposition of IrAl on itself. The slab was cut from the crystal at rev-vdW-DF2's lattice (a = 3.006 Å), and is 6.5 Å thick, with its lowest 50% of atoms held and Al and Ir outermost. In rev-vdW-DF2 it had the lowest surface energy, by only 1 to 3%, of 8 endings of 5 low-index faces that aren't polar, each in its smallest cell, at chemical potentials midway between those of the film's equilibria with its two neighbouring solids. In rev-vdW-DF2's tests of this slab with Cl, CO and an adatom, a finer k-mesh than the energies' moved an energy of adsorption by up to 0.04 eV (2.2%), a wider cell (where the site was the same) by 0.02 eV (1.0%), and more held layers by 0.08 eV (4.1%), where the percentages are of those energies' mean size.", "method": "Plane-wave PAW DFT in our DFT code. rev-vdW-DF2 made the structures and vibrations, from starts that learned potentials proposed, and r²SCAN+rVV10, optB88-vdW and RPBE are single points on those structures. optB88-vdW is close kin to rev-vdW-DF2, so their agreement shows little. RPBE has no dispersion, so it binds large fragments too weakly, to the slab and to each other. A star marks what is adsorbed. Energies are electronic, with no zero-point energy unless they say so. PET-MAD ran with D3 dispersion. The slab is Al32Ir32, with its lowest 32 atoms held, in a cell of 1.02 nm² by 25 Å, with a dipole correction. Its k-mesh is 2×2 shifted for structures and 3×3 for energies, which are extrapolated from a Gaussian smearing of 0.2 eV. Each energy had a search for lower electronic states. rev-vdW-DF2's also tested for a magnet, and the other methods have spin only where it found one. In a bond or a structure the slab's atoms are marked (s) and the layer's (l), and z is from the slab's highest atom under the layer alone. Atoms count as bonded within 1.22 times the sum of their covalent radii plus 0.1 Å, and hollows of different stacking aren't told apart. Wavenumbers are with the slab held still, so by the reduced mass the stretch of a bond to one of its atoms is too low, by up to about half where that atom is much the lighter. The layer is held still too, so the stretch of a heavy atom's bond to one of its light atoms can be several times too low. The layer serves as the surface. Its atoms stay near their places in the lowest arrangement found in which all touch the slab, and none of the slab's moves by over about 1.8 Å. Each energy is taken against that layer alone. Whatever the equation names is added to the whole layer. Whether such a layer would form, or last at a process's temperature, isn't tested here.", "the_layer_alone_in_rev-vdW-DF2": {"copies_by_their_bonds": {"Al to 2 Al and 1 Ir": 4, "Al to 1 Al and 2 Ir": 4, "Al to 2 Al and 2 Ir": 2}, "contacts_of_bonding_length_between_copies": {"Al–Al": 20}}, "known_errors": ["Against 9 binding energies of H, O and small molecules on Ru, Rh and Ir, derived from measurements, the mean absolute error was 0.33 eV (29% of the mean size) in rev-vdW-DF2, 0.49 (43%) in r²SCAN+rVV10, 0.33 (29%) in optB88-vdW and 0.29 (25%) in RPBE. In rev-vdW-DF2, all of them were too strong. RPBE's error is mostly that of NH₃ and two alkanes, which it binds too weakly or not at all. In rev-vdW-DF2, 7 differences between them of over 0.2 eV (0.61 on average) were 25% off, and 100% had the right sign. So rev-vdW-DF2 missed our pass mark (0.2 eV and 25%, with differences under 50% off and 85% right in sign). Trends between faces are barely tested. No measured case had a halogen, a precursor or a large ligand, or was on Mo or a compound.", "That check is of clean faces. Among spectators only two values were checked, water's binding among O on Ru and CO's barrier to burning among O on Rh (with 0.44 of a layer, against the measured 0.5), and the mean absolute error was 0.18 eV (20% of the mean size) in rev-vdW-DF2, 0.33 (37%) in r²SCAN+rVV10, 0.18 (21%) in optB88-vdW and 0.27 (30%) in RPBE. These are too few for a pass.", "A lower arrangement may exist. A fragment that is no step's reactant has seldom had such a start.", "Of 161 random states and tops on covered faces, a search twice as long from another seed found one lower by over 0.1 eV for 29 (18%), by 1.12 eV at most, and only a higher one for 25. It found one for 1 of the 2 that had none.", "In 14 random cases with no spin in the narrower cells, VASP's r²SCAN+rVV10 gave the saddles' heights over their two ends within 0.008 eV of this program's on average (1.0% of their mean size), and 0.04 eV at worst."], "search": "The learned potential PET-MAD relaxed 32 starts, and then 16 changes to the lowest. Another learned potential relaxed the lowest again, with more starts. DFT relaxed 3 of the proposed structures.", "reaction": "CH3(g) → CH3*", "its_energy_eV": {"covered": {"rev-vdW-DF2": -2.88, "r²SCAN+rVV10": -2.84, "optB88-vdW": -2.9, "RPBE": -2.52, "range": "0.38 eV, 14% of their mean size (0.06 eV without RPBE)", "signs": "agree"}, "clean": {"rev-vdW-DF2": -2.04, "r²SCAN+rVV10": -1.93, "optB88-vdW": -1.99, "RPBE": -1.58}}, "rise_from_the_clean_face_eV": {"rev-vdW-DF2": -0.84, "r²SCAN+rVV10": -0.91, "optB88-vdW": -0.91, "RPBE": -0.94, "range": "0.10 eV, 11% of their mean size (0.07 eV without RPBE)", "signs": "agree"}, "in_rev-vdW-DF2": {"bonded": "C to 1 Al", "bonded_on_the_clean_face": "C to 1 Ir", "bonds_to_the_slab_Å": {"C1–Al(l)": [1.97]}, "own_bonds_Å": {"C1–H2": 1.1, "C1–H3": 1.1, "C1–H4": 1.1}, "bader_charge_e": -0.73, "bader_charges_e": {"C1": -0.74, "H2": 0.01, "H3": -0.01, "H4": 0.0}, "work_function_eV": {"the_layer_alone": 4.29, "with_it": 4.34}, "structure_Å": "C1 0.00 0.00 3.81; H2 0.50 -0.80 4.37; H3 -1.09 -0.15 3.91; H4 0.26 0.96 4.27; Al(l) 0.48 -0.07 1.90"}, "run_times": ["a search for a fragment's layers with the learned potential PET-MAD (84 atoms): 885 s on 16 vCPUs (AMD EPYC).", "anneals by molecular dynamics, and relaxations with a learned potential, and not DFT (74 atoms): 103 s on one shared H100.", "relaxations with a learned potential, and not DFT, 2 runs (74 to 78 atoms): 1 to 10 s each on one shared H100.", "rev-vdW-DF2 relaxation of a slab in our DFT code, 8 runs (74 to 78 atoms): 32 to 186 s each on 16 vCPUs (AMD EPYC, Intel Xeon).", "rev-vdW-DF2 single point on a slab in our DFT code, with a search for lower electronic states, 4 runs (74 to 78 atoms): 15 to 376 s each on 16 vCPUs (AMD EPYC, Intel Xeon).", "a search for a fragment's poses with the learned potential PET-MAD (78 atoms): 107 s on 16 vCPUs (AMD EPYC).", "r²SCAN+rVV10 single point on a slab in our DFT code, with a search for lower electronic states, 2 runs (74 to 78 atoms): 99 to 102 s each on 16 vCPUs (AMD EPYC).", "optB88-vdW single point on a slab in our DFT code, with a search for lower electronic states, 2 runs (74 to 78 atoms): 69 to 90 s each on 16 vCPUs (AMD EPYC, Intel Xeon).", "RPBE single point on a slab in our DFT code, with a search for lower electronic states, 2 runs (74 to 78 atoms): 62 to 95 s each on 16 vCPUs (Intel Xeon).", "rev-vdW-DF2 force constants of an adsorbate by finite differences in our DFT code (78 atoms): 756 s on 16 vCPUs (Intel Xeon)."]}